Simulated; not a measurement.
{"formula": "Rb3LaAc2O6", "space_group": "C2/m", "property": "effective masses", "method": {"name": "r²SCAN without spin–orbit coupling or phonons, as the bare bands' conductivity masses, averaged over each edge's carriers at 300 K", "program": "The DFT code and BoltzTraP2 26.3.1", "known_error": "In our tests against HSE06 with spin–orbit coupling, r²SCAN's mean masses were 8% off for the electrons of 12 semiconductors and 13% off for the holes of nine, which were mostly too light."}, "notes": ["A carrier's mass is the harmonic mean over directions.", "The distance to the next band is the least at one k-point, among the states within 0.1 eV of the edge.", "Spin–orbit coupling on its heavy atoms can change the masses markedly.", "Coordinates of k are in the reciprocal axes of the conventional cell.", "The remaining notes are on the crystal's structure and ground state.", "The gap in r²SCAN is typically 20 to 30% too narrow, by our tests.", "With spin–orbit coupling a gap in r²SCAN is usually too narrow, so it needn't be nearer the real one than the gap without."], "structure": {"cell": {"a": 6.633, "b": 11.489, "c": 6.928, "beta": 108.59}, "sites": [["Rb", "2a", 0, 0, 0], ["Rb", "4g", 0, 0.3358, 0], ["La", "2d", 0, 0.5, 0.5], ["Ac", "4h", 0, 0.1668, 0.5], ["O", "4i", 0.2361, 0, 0.6853], ["O", "8j", 0.2245, 0.3372, 0.6854]], "relaxed_in": "r²SCAN", "starting_structure": "a calculated one from the Alexandria database"}, "values": {"electron_mass_mₑ": 0.54, "electron_masses_by_direction_mₑ": {"at 16° from c": 0.55, "across that direction": 0.53}, "electron_density_of_states_mass_mₑ": 0.69, "effective_density_of_conduction_states_at_300_K_per_cm3": 1.4e+19, "conduction_bottom_at": "Γ", "distance_to_the_next_conduction_band_eV": 0.75, "hole_mass_mₑ": 1.6, "hole_masses_by_direction_mₑ": {"at 5° from a": 1.3, "along b": 1.4, "at 5° from the normal to the ab plane": 2.3}, "hole_density_of_states_mass_mₑ": 4.4, "effective_density_of_valence_states_at_300_K_per_cm3": 2.3e+20, "valence_top_at": "zone-boundary point k = (0, 1, 0)", "distance_to_the_next_valence_band_eV": 0.03}, "ground_state": {"method": "r²SCAN", "program": "dft", "energy_above_hull_meV_per_atom": 2, "magnetic_order": "none"}, "run_times": {"this_property": ["r²SCAN single point with band energies, 5 runs (12 atoms, 36 k-points): from 11 s (bands at 75 k-points) to 38 s (bands at 296 k-points) on 16 vCPUs (Intel Xeon), summing to 2.3 min.", "r²SCAN single point with band energies (12 atoms, 36 k-points, bands at 5 k-points): 15 s on 4 vCPUs (Intel Xeon).", "BoltzTraP2, band interpolation and Boltzmann transport (12 atoms, 8 bands, 601 irreducible k-points): 29 s on 4 vCPUs (Intel Xeon).", "Together these used 40 vCPU-minutes."]}}